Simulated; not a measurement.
{"formula": "CoAl", "space_group": "Pm-3m", "property": "the elastic constants, and the bulk, shear and Young's moduli", "method": {"name": "small strains, starting from the crystal as relaxed in BLYP", "program": "our DFT code", "run_in": "BLYP", "as_run": ["Our DFT code strained the relaxed crystal, in BLYP."], "in_general": "The cell is strained slightly along each independent direction, its atoms are relaxed, and the elastic constants are read from the stresses, in the ground state's own method and magnetic order. The moduli are Hill's means for a dense polycrystal at 0 K. They say how a perfect crystal gives at first, and nothing of when it yields or breaks. Our DFT code, VASP or ABINIT gives the forces and stresses, and our own scripts fit the constants to them. Outside our DFT code they also relax the atoms, and they correct VASP's stress for its cutoff."}, "notes": ["Our DFT code strained the relaxed crystal, in BLYP."], "structure": {"cell": {"a": 2.878}, "sites": [["Co", "1a", 0, 0, 0], ["Al", "1b", 0.5, 0.5, 0.5]], "relaxed_in": "BLYP", "starting_structure": "a calculated one from the Open Quantum Materials Database"}, "values": {"bulk_modulus_in_GPa": 165, "shear_modulus_in_GPa": 100, "Young's_modulus_in_GPa": 250}, "notes_on_the_results": {"notes": ["Elastic constants in GPa (atoms relaxed under strains of about 2%): C₁₁ = 272, C₁₂ = 111, C₄₄ = 116.", "A polycrystal, by Hill's mean: bulk modulus 165 GPa, shear modulus 100 GPa, Young's modulus 250 GPa, Poisson's ratio 0.25."]}, "run_times": {"this_calculation": ["Our DFT code, BLYP relaxation in a fixed cell for the elastic constants, 2 runs (2 atoms, 28×28×28 k-mesh, 1 step): 6 to 9 s each on 16 vCPUs."]}}